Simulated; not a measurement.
{"formula": "NaCuScTe3", "space_group": "P2_1/m", "property": "electric field gradients and quadrupole couplings", "method": {"name": "r²SCAN+rVV10", "program": "dft", "known_error": "In our tests on 74 crystals, 83 quadrupole couplings of various elements lay typically 10% from the measured ones, and within 25% four times in five, though small ones can be far off."}, "notes": ["The gradients are for atoms at rest. Vzz is the tensor's principal value of largest size. A coupling is the size of eQVzz/h, for the isotope's tabulated quadrupole moment Q (Stone, IAEA, INDC(NDS)-0833, 2021). A site's number counts its element's sites in the structure's order.", "Spin–orbit coupling is left out, which can move the gradients at and beside Te. In our tests it moved some heavy elements' by next to nothing, and Bi's in Bi₂Se₃ by over half."], "caution": "Some of these results are doubtful; see the notes after them.", "values": {"sites": {"Na": {"Vzz_1e21_V_per_m2": 0.43, "asymmetry": 0.01, "isotope": "23Na", "quadrupole_coupling_size_MHz": 1.08, "highest_NQR_line_MHz": 0.54}, "Cu": {"Vzz_1e21_V_per_m2": -2.52, "asymmetry": 0.74, "Vzz_axis": "towards a neighbouring Te", "isotope": "63Cu", "quadrupole_coupling_size_MHz": 13.4, "highest_NQR_line_MHz": 7.28}, "Sc": {"Vzz_1e21_V_per_m2": -1.48, "asymmetry": 0.48, "isotope": "45Sc", "quadrupole_coupling_size_MHz": 7.86, "highest_NQR_line_MHz": 1.64}, "Te1": {"Vzz_1e21_V_per_m2": -10.7, "asymmetry": 1.0}, "Te2": {"Vzz_1e21_V_per_m2": -9.6, "asymmetry": 0.63}, "Te3": {"Vzz_1e21_V_per_m2": -23.9, "asymmetry": 0.54}}}, "structure": {"cell": {"a": 8.824, "b": 3.999, "c": 9.8, "beta": 109.11}, "sites": [["Na", "2e", 0.2038, 0.25, 0.2452], ["Cu", "2e", 0.0777, 0.25, 0.5883], ["Sc", "2e", 0.6757, 0.25, 0.1563], ["Te", "2e", 0.0956, 0.25, 0.8583], ["Te", "2e", 0.5618, 0.25, 0.8394], ["Te", "2e", 0.7653, 0.25, 0.4716]], "relaxed_in": "r²SCAN+rVV10", "starting_structure": "a calculated one from the Alexandria database"}, "ground_state": {"method": "r²SCAN+rVV10", "program": "dft", "energy_above_hull_meV_per_atom": 46, "magnetic_order": "none"}, "notes_on_the_results": {"notes": ["By Löwdin's projections, Cu's d orbitals hold 9.75 electrons, and dxy + dx²−y² − (dxz + dyz)/2 − dz² is −0.04, with z along the axis of Vzz. These counts move charge from anions to cations, so they compare only between sites with like neighbours, and to about 0.03 electron. A positive imbalance makes Vzz more positive, but uneven p orbitals, which aren't counted, often outweigh it.", "At Na, Sc, Te1, Te2 and Te3, a coarser mesh of k-points may change the gradient by up to a quarter, or by 0.04 × 10²¹ V/m² where it is small.", "Where the asymmetry is near 1, Vzz's sign and axis say little."]}, "run_times": {"this_property": ["r²SCAN+rVV10 single point with electric field gradients, 2 runs (12 atoms): 25 s (270 k-points) and 42 s (560 k-points) on 16 vCPUs (Intel Xeon).", "r²SCAN+rVV10 single point (12 atoms, 270 k-points): 50 s on 16 vCPUs (Intel Xeon).", "Together these used 31 vCPU-minutes."]}}